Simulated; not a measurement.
{"title": "The resistivity that dilute N adds to W", "method": "Plane-wave PAW DFT in our DFT code, at 570 eV with a Fermi–Dirac smearing of 0.1 eV. In a small cell of 64 sites, r²SCAN relaxed each defect from one or more shaken starts with no symmetry, and the lowest end was searched for lower electronic and magnetic states in each functional but LAK, which is run without spin, and only where r²SCAN finds no moment. A moment that gains under 0.01 eV is dropped. That form, and up to two within 0.2 eV of it, were then relaxed with their symmetry held in a large cell of 216 sites at the crystal's own lattice, which chose between them. The resistivity is that of a lone defect in the infinite metal, to all orders in the large cell's self-consistent potential (on 3×3×3 k-points), and is averaged over its equivalent sites and orientations. One at.% is one defect for each 100 of the crystal's atoms. PBEsol, RPBE and LAK take the same structure, scaled to their own volume of the crystal. It's the cold, dilute limit, with no phonons, clusters or Kondo effect, and with no spin–orbit coupling unless that is named.", "our tests": "In our r²SCAN tests on about ten symmetric defects in six good metals, a denser mesh or a smearing of 0.04 eV changed the resistivity by at most 2%, and a cell of half the size by at most 4% (or 5% for one very weak scatterer). On 28 impurities' places, about twice as many fresh starts of the same kinds found nothing lower by more than about 0.01 eV, but other kinds of start often did. The functionals' spread is no bound on the error. Every guest between the sites also had a separate search, which began with it in a host atom's place. That found a lower form for about one in twelve, all in compounds, and their records give that form or tell of it. About half of all the guests between the sites also had a wider search in VASP, which led to a form lower than ours for about 4% of them, so some of the rest probably have one too. Where H, B, C, N, O, F, P, S, Cl or Ar stands for a host atom, it was also searched from farther off that site. That found a lower form or pair at about one site in five, as their records say. Other guests had that search only in a few roomy hosts. About 600 of the searched sites also had a wider search in VASP, which led to a still lower form or pair at about 4% of them, so some of the rest probably have one too.", "lab check": "This method passed its lab check on elemental metals. The main method differed from the measured residual resistivities of 67 solutes and vacancies, in 12 elemental metals, by 30% on average, where our limit for passing is 35%. The 6 vacancies were off by a factor of 1.6 on average (5 too high), and the 12 solutes in cobalt by a factor of 1.6 on average (11 too low). The worst was a magnetic solute, too low by a factor of 4.9 in r²SCAN, but within a quarter in three other functionals. The main method differed from 6 less certain values, among them Ru's only two, by a factor of 2.3 on average. We found no measurement for Rh, Ir or a compound.", "host": {"formula": "W", "structure": "bcc", "space group": "Im-3m (229)", "a, b and c in r²SCAN, Å": [3.169, 3.169, 3.169]}, "defects": [{"defect": "N between the sites", "the added resistivity in the dilute limit, in µΩ·cm per at.%, as a mean over directions": {"r²SCAN": 9.38, "PBEsol": 7.67, "RPBE": 8.92, "LAK": 11.7}, "the methods' range, as % of their mean": 43, "that resistivity from the small cell, in r²SCAN": {"relaxed": 9.29, "relaxed, with spin–orbit coupling": 11.8}, "the relaxed defect, in r²SCAN": {"nearest atoms' distances from it, Å (and those of their sites in the perfect crystal)": ["2 W at 1.92 (1.58)", "4 W at 2.21 (2.24)"], "largest move of a host atom, Å": 0.34, "swelling of the crystal at a fixed number of sites, Å³, from the stress": 7.8, "Bader charge, e": -1.66}, "search": {"starts": 3, "of which ended in this form": 3}, "doubts": ["Some of these results are doubtful; see the notes after them."], "notes_on_the_results": {"doubts": ["Spin–orbit coupling, which these values lack, raises the small cell's by 27%."]}}, {"defect": "N bound to a vacancy on the W site", "the added resistivity in the dilute limit, in µΩ·cm per at.%, as a mean over directions": {"r²SCAN": 12.4, "PBEsol": 10.7, "RPBE": 12.0, "LAK": 15.9}, "the methods' range, as % of their mean": 41, "that resistivity from the small cell, in r²SCAN": {"relaxed": 12.3, "with the host's atoms left on their sites": 13.3, "relaxed, with spin–orbit coupling": 16.1}, "the relaxed defect, in r²SCAN": {"nearest atoms' distances from it, Å (and those of their sites in the perfect crystal)": ["1 W at 2.04 (1.81)", "4 W at 2.14 (2.25)"], "largest move of a host atom, Å": 0.23, "distance from the site's middle, Å": 1.36, "swelling of the crystal at a fixed number of sites, Å³, from the stress": -3.4, "Bader charge, e": -1.5}, "search": {"starts": 4, "of which ended in this form": 4}, "doubts": ["Some of these results are doubtful; see the notes after them."], "notes_on_the_results": {"doubts": ["Spin–orbit coupling, which these values lack, raises the small cell's by 31%."]}}], "where it sits": {"about": "Each place's energy over the lowest one's, in eV, with any host atom that it replaces returned to the crystal. Vibrations are left out, and this doesn't say how much dissolves.", "between the sites": {"r²SCAN": 0.0, "PBEsol": 0.0, "RPBE": 0.0}, "bound to a vacancy on the W site": {"r²SCAN": 1.05, "PBEsol": 0.93, "RPBE": 0.83}}, "series": ["The resistivity of N between the sites in conductors for wiring", "The resistivity of foreign atoms between the sites of W", "The resistivity of N in place of an atom in conductors for wiring", "The resistivity of foreign atoms on the W site of W"], "structures, in r²SCAN": {"crystal": {"primitive vectors, Å": [[-1.5845, 1.5845, 1.5845], [1.5845, -1.5845, 1.5845], [1.5845, 1.5845, -1.5845]], "atoms, Å": ["W 0 0 0"], "supercell, in primitive vectors": [[6, 0, 0], [0, 6, 0], [0, 0, 6]]}, "N between the sites": {"place in the crystal, Å": [1.584, 1.584, 0.0], "nearest atoms, from there": ["N 0 0 0", "W 0 0 -1.921", "W 0 0 1.921", "W -1.563 -1.563 0", "W 1.563 -1.563 0", "W -1.563 1.563 0", "W 1.563 1.563 0", "W 0 -3.171 1.609", "W 3.171 0 -1.609", "W -3.171 0 -1.609", "W -3.171 0 1.609", "W 0 3.171 -1.609", "W 3.171 0 1.609", "W 0 3.171 1.609", "W 0 -3.171 -1.609", "W 1.606 1.606 -3.22", "W -1.606 1.606 -3.22", "W -1.606 -1.606 3.22", "W 1.606 -1.606 3.22", "W -1.606 1.606 3.22", "W 1.606 1.606 3.22", "W 1.606 -1.606 -3.22", "W -1.606 -1.606 -3.22"]}, "N bound to a vacancy on the W site": {"place in the crystal, Å": [0.0, 0.0, 0.0], "nearest atoms, from there": ["N 0 1.361 0", "W 1.509 1.527 -1.509", "W -1.509 1.527 -1.509", "W -1.509 1.527 1.509", "W 1.509 1.527 1.509", "W -1.577 -1.59 1.577", "W 1.577 -1.59 1.577", "W 1.577 -1.59 -1.577", "W -1.577 -1.59 -1.577", "W 0 -3.144 0", "W 3.168 -0.036 0", "W -3.168 -0.036 0", "W 0 -0.036 3.168", "W 0 -0.036 -3.168", "W 0 3.4 0", "W -3.157 -0.003 3.157", "W 3.157 -0.003 3.157", "W 3.157 -0.003 -3.157", "W -3.157 -0.003 -3.157", "W 0 3.165 -3.155", "W 3.155 3.165 0", "W -3.155 3.165 0", "W 0 3.165 3.155", "W 0 -3.175 3.165", "W 0 -3.175 -3.165", "W 3.165 -3.175 0", "W -3.165 -3.175 0"]}}, "run_times": ["r²SCAN relaxation of the perfect crystal in our DFT code (1 atoms): 5 s on 8 vCPUs (AMD EPYC).", "r²SCAN relaxations from several starts, without symmetry, in our DFT code, 2 runs (64 to 65 atoms): 1,425 to 1,487 s each on 16 vCPUs (AMD EPYC).", "r²SCAN search for lower electronic states in our DFT code, 2 runs (64 to 65 atoms): 838 to 1,915 s each on 16 vCPUs (AMD EPYC).", "PBEsol stresses of the perfect crystal, for its volume, in our DFT code (1 atoms): 7 s on 8 vCPUs (AMD EPYC).", "PBEsol search for lower electronic states in our DFT code, 2 runs (64 to 65 atoms): 284 to 552 s each on 16 vCPUs (AMD EPYC).", "RPBE stresses of the perfect crystal, for its volume, in our DFT code (1 atoms): 7 s on 8 vCPUs (AMD EPYC).", "RPBE search for lower electronic states in our DFT code, 2 runs (64 to 65 atoms): 397 to 661 s each on 16 vCPUs (AMD EPYC).", "r²SCAN relaxation in our DFT code, 2 runs (216 to 217 atoms): 296 to 531 s each on 16 vCPUs (AMD EPYC).", "r²SCAN residual resistivity in our DFT code, 5 runs (64 to 217 atoms): 92 to 691 s each on 16 vCPUs (AMD EPYC).", "PBEsol residual resistivity in our DFT code (217 atoms): 397 s on 16 vCPUs (AMD EPYC).", "RPBE residual resistivity in our DFT code (217 atoms): 475 s on 16 vCPUs (AMD EPYC).", "LAK stresses of the perfect crystal, for its volume, in our DFT code (1 atoms): 7 s on 8 vCPUs (AMD EPYC).", "LAK residual resistivity in our DFT code (217 atoms): 461 s on 16 vCPUs (AMD EPYC).", "r²SCAN+SOC residual resistivity in our DFT code, 2 runs (64 to 65 atoms): 372 to 605 s each on 16 vCPUs (AMD EPYC).", "r²SCAN single point on the perfect supercell in our DFT code, 2 runs (64 to 216 atoms): 17 to 71 s each on 16 vCPUs (AMD EPYC).", "PBEsol single point on the perfect supercell in our DFT code (216 atoms): 71 s on 16 vCPUs (AMD EPYC).", "RPBE single point on the perfect supercell in our DFT code (216 atoms): 62 s on 16 vCPUs (AMD EPYC).", "r²SCAN stresses of the perfect crystal, for its volume, in our DFT code (1 atoms): 6 s on 8 vCPUs (AMD EPYC).", "PBEsol residual resistivity in our DFT code, in which at least one calculation stopped for want of memory: 560 s on 16 vCPUs (AMD EPYC).", "PBEsol residual resistivity in our DFT code (216 atoms): 22 s on one H200.", "RPBE residual resistivity in our DFT code, in which at least one calculation stopped for want of memory: 468 s on 16 vCPUs (AMD EPYC).", "RPBE residual resistivity in our DFT code (216 atoms): 27 s on one H200.", "LAK residual resistivity in our DFT code, in which at least one calculation stopped for want of memory: 462 s on 16 vCPUs (AMD EPYC).", "LAK residual resistivity in our DFT code (216 atoms): 32 s on one H200."]}